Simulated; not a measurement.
{"formula": "La9AlSn2", "space_group": "P4/mmm", "property": "surface energy and work function", "of": {"face": "(1 0 1)", "terminations": ["LaAl, with 2 La at 0.79 Å beneath it as cut", "2 La, with LaSn at 0.80 Å, 2 La at 1.59 Å and LaSn at 2.39 Å beneath it as cut"]}, "method": {"name": "r²SCAN on a slab", "program": "dft", "known_error": "In our r²SCAN tests on four faces of Fe and Ni, work functions were 0.25 to 1.0 eV too low, and Fe's mean surface energy matched measurement; other magnets' are untested."}, "notes": ["The slab was started in the crystal's magnetic order, and no other was tried at the face.", "The surface stress is rough: in our test on one face of a metal, it went from 0.8 to 1.9 N/m with the mesh and the thickness.", "The slab's two sides differ, so its energy and stress are their means, and any pair of numbers is in the order of the terminations.", "The slab is bare and stoichiometric. A learned potential (PET-OMat) chose its cut and starting positions, from which r²SCAN relaxed it, with its middle held. A reconstruction may have been missed, and no other thickness was tried.", "The values leave out spin–orbit coupling."], "caution": "The crystal's structure or ground state is in some doubt; see the notes after the results.", "structure": {"cell": {"a": 5.032, "c": 15.082}, "sites": [["La", "1a", 0, 0, 0], ["La", "2e", 0, 0.5, 0.5], ["La", "2g", 0, 0, 0.3315], ["La", "4i", 0, 0.5, 0.1641], ["Al", "1c", 0.5, 0.5, 0], ["Sn", "2h", 0.5, 0.5, 0.332]], "relaxed_in": "r²SCAN", "starting_structure": "a calculated one from the Alexandria database", "slab": {"atoms": 36, "thickness_A": 14.3, "surface_cell": {"a": 5.03, "b": 15.9, "gamma": 90.0}}}, "values": {"mean_surface_energy_J_per_m2": 0.9, "work_function_eV": [2.92, 2.62], "mean_tensile_surface_stress_averaged_over_directions_N_per_m": 1.0, "outer_atoms_move_out_from_slab_middle_A": [{"Al": -0.49, "La": -0.15}, {"La": {"least": -0.13, "greatest": 0.1}}]}, "ground_state": {"method": "r²SCAN", "program": "dft", "energy_above_hull_meV_per_atom": 13, "magnetic_order": "ferromagnetic", "kind_of_order_is_decided_in_this_method": false}, "notes_on_the_results": {"notes": ["The cut breaks 17.5 La–La (3.53 to 3.58 Å), 10.0 La–Sn (3.56 to 3.57 Å) and 7.5 La–Al (3.53 to 3.56 Å) bonds per nm², for the two new faces together.", "Another cut of this face gives 0.9 J/m², as the mean of its two sides.", "Another cut of this face gives 0.89 J/m².", "The remaining notes are on the crystal's structure and ground state.", "The magnetic order is undecided, since the lowest states are too close to rank with confidence. DFT often gives a metal weak moments that the real one lacks, so this one's may not be real."]}, "run_times": {"this_property": ["The learned potential PET-OMat, first guess at the structure, which DFT may not use (12 atoms): 7 s on 4 vCPUs (AMD EPYC).", "The learned potential PET-OMat, screening and relaxations of candidate slabs, 3 runs (at most 96 atoms): from 35 s (1 face) to 2.5 min (13 faces) on 16 vCPUs (Intel Xeon), summing to 4.2 min.", "r²SCAN relaxation in a fixed cell, 4 runs (spin-polarised, cell with vacuum): from 1.8 min (12 atoms, 64 k-points, 5 steps) to 20 min (36 atoms, 24 k-points, 6 steps) on 16 vCPUs, summing to 31 min.", "r²SCAN relaxation in a fixed cell, 2 runs (72 atoms, 12 k-points, spin-polarised, cell with vacuum): 19 min (12 steps) and 68 min (9 steps) on 32 vCPUs.", "r²SCAN single point, 10 runs (spin-polarised): from 44 s (12 atoms, 605 k-points) to 17 min (36 atoms, 44 k-points, cell with vacuum) on 16 vCPUs, summing to 72 min.", "r²SCAN single point (72 atoms, 24 k-points, spin-polarised, cell with vacuum): 35 min on 32 vCPUs (Intel Xeon).", "Together these used 94 vCPU-hours.", "These runs were for 6 cuts of its faces together."]}}